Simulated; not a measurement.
{"formula": "La3MgCo", "space_group": "C2/m", "property": "plasma frequency and Fermi velocity", "method": {"name": "r²SCAN", "program": "The DFT code and BoltzTraP2 26.3.1", "known_error": "In our tests on 28 metals, its plasma frequencies missed the measured ones by 13% in the median and were mostly too high, most of all in the magnets Fe and FeSn, at 1.7 and 2.6 times the measured."}, "notes": ["BoltzTraP2 interpolated the bands from 11690 irreducible k-points. The sums over the Fermi surface are at 300 K, without spin–orbit coupling. The plasma frequency is Drude's, unscreened. All electrons are taken to have one mean free path λ, which isn't calculated. Correlations that make electrons heavier are left out.", "The remaining notes are on the crystal's structure and ground state.", "r²SCAN puts the magnetic metals Cr, Fe and Co too low in energy beside many of their compounds, so one that has been made can seem unstable, most of all where that element is among its competing phases."], "structure": {"cell": {"a": 12.34, "b": 5.76, "c": 9.303, "beta": 112.95}, "sites": [["La", "4i", 0.1006, 0, 0.2261], ["La", "4i", 0.1544, 0, 0.6646], ["La", "4i", 0.3696, 0, 0.0764], ["Mg", "4i", 0.3986, 0, 0.5484], ["Co", "4i", 0.1276, 0, 0.9363]], "relaxed_in": "r²SCAN", "starting_structure": "a calculated one from the Alexandria database"}, "values": {"plasma_frequency_eV": 2.15, "rms_fermi_velocity_1e5_m_per_s": 2.28, "resistivity_times_mean_free_path_1e-16_ohm_m2": 26.3, "lowest_plasma_frequency_eV": 2.06, "highest_plasma_frequency_eV": 2.26, "resistivity_times_mean_free_path_along_best_axis_1e-16_ohm_m2": 23.9, "resistivity_times_mean_free_path_along_worst_axis_1e-16_ohm_m2": 29.0}, "ground_state": {"method": "r²SCAN", "program": "dft", "energy_above_hull_meV_per_atom": 74, "magnetic_order": "none"}, "notes_on_the_results": {"notes": ["The plasma frequency is 2.26 eV at 4° from a, 2.13 at 4° from the normal to the ab plane and 2.06 along b, with a root mean square of 2.15. On their own k-mesh, these sums have 1.04 states per eV and atom at the Fermi level.", "The resistivity times λ is 23.9 × 10⁻¹⁶ Ω m² at 8° from the normal to the bc plane, 26.5 at 8° from c and 29.0 along b, with a harmonic mean of 26.3."]}, "run_times": {"this_property": ["r²SCAN single point with band energies, 20 runs (10 atoms, 200 k-points): from 11 s (bands at 69 k-points) to 2.6 min (bands at 1,461 k-points) on 16 vCPUs, summing to 20 min.", "BoltzTraP2, band interpolation and Boltzmann transport, 4 runs (10 atoms): from 4 s (6 bands, 69 irreducible k-points) to 11 s (8 bands, 1,504 irreducible k-points) on 4 vCPUs (AMD EPYC), summing to 23 s.", "BoltzTraP2, band interpolation and Boltzmann transport, 2 runs (10 atoms, 8 bands): 41 s (4,129 irreducible k-points) and 7.2 min (11,690 irreducible k-points) on 32 vCPUs.", "Together these used 9.5 vCPU-hours."]}}